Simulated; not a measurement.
{"stack_from_the_bottom_up": "Ru(0001) | about 10 Å of melt-quenched TiN | Ru(0001)", "subject": "The electrical resistance and the adhesion of a thin melt-quenched film between two conductors, as at the floor of a via in a chip's wiring.", "series": ["Conductors on both sides of about 10 Å of melt-quenched TiN (what changes is the conductor)", "Films of melt-quenched TiN between two crystals of Ru(0001) (what changes is the film's thickness)", "Liners between two crystals of Ru(0001) (what changes is the liner, which is one sheet, a film of about 1 nm, or a few such films)"], "method": {"structure": "Plane-wave PAW r²SCAN in our DFT code, at 0 K, with a smooth cutoff centred on 510 eV and no spin–orbit coupling. The slab has 190 atoms and 76 Å², with vacuum beyond it and a dipole correction. Its crystals share one plane lattice, at which each bulk was relaxed along the normal. Each lead's outer planes keep that bulk's spacing, and the upper ones move as one block. The rest was relaxed with 12 k-points in the plane and 0.2 eV of Gaussian smearing, without spin.", "search": "The film's atoms were placed at random and heated to 4750 K between frozen leads, at a chosen density, on the learned potential PET-MAD-XS. It was cooled at once or within up to 7 ps (with every mass set to 40 u), and then briefly warmed to 700 K with the leads and its thickness free. Of 45 such quenches, PET-MAD picked the lowest that kept both leads whole and were nowhere much ordered, or else the least ordered. r²SCAN relaxed 3, which can order one further, and its lowest is given. So they're small samples of a very fast quench, chosen against order, and neither the film's lowest form nor a deposited film.", "resistance": "Landauer transmission at zero bias between two semi-infinite perfect crystals, from plane-wave PAW DFT in our DFT code, in r²SCAN, PBEsol and LAK (the meta-GGA of Lebeda, Aschebrock and Kümmel), all on one structure. The junction's potential comes from a slab of 322 atoms, with about 15 Å or more of each crystal, k-points that span 38 Å or more, a Gaussian smearing of 0.1 eV and no search for lower electronic states. Each crystal's potential comes from a bulk run of its own. The plane waves fade out smoothly around 510 eV in r²SCAN, 480 eV in PBEsol and 570 eV in LAK. The conductance per area, G, is averaged over the electrons' energies at 300 K, with the atoms at rest, and is summed over 74 inequivalent k-points in r²SCAN, on a fixed mesh of 12×12. With G₁ and G₂ the perfect crystals' ballistic conductances, the specific resistance is 1/G − (1/G₁ + 1/G₂)/2, a formula that takes the arriving electrons' directions to be randomised. 1 fΩ m² is 10⁻¹⁵ Ω m².", "adhesion": "The stack is parted at the weakest rigid cut that was found, which may run through the film, along one of its faces or just inside a lead. The rigid work of separation leaves each half's atoms as they were. The potentials ranked 64 partings, and r²SCAN their best. The relaxed work is the same cut's, and is lowered by any energy that the quenched film frees by rearranging, so that cut or another may relax to much less. The whole film is also parted rigidly from each lead, which strips off any of its light atoms that have bonded to that lead, and can leave one with no neighbour. Each half keeps the stack's plane lattice, and for the relaxed work was shaken and relaxed by r²SCAN, with no search for reconstructions. The energies are single points with 24 k-points and 0.15 eV of smearing, extrapolated to none, each with a search for lower electronic states, which tries other magnetic orders in r²SCAN only. PBEsol and RPBE use r²SCAN's structures, scaled evenly to their own mean volume of the two leads."}, "checks_and_errors": {"resistance": "This method missed its lab check. On sharp joins of 27 pairs of elemental metals, the main method differed from the resistances measured in cold, mostly sputtered multilayers by a factor of 1.8 on average, with 16 too high, and several off by over threefold. A magnet counted by a quarter of the sum of its two spins' resistances. Without the 4 pairs that mix most in those samples the mean factor was 1.6. Where two pairs' measurements differ by over 75%, it ordered them rightly 83% of the time. Through a layer of h-BN it was many orders of magnitude under the one measurement, whose transferred sheet may not have been in clean contact. We found no usable measurement for a conducting liner, a residue or a compound's join. As a second code, SIESTA with TBtrans repeated 88 of our smaller junctions in PBEsol, on the same structures and by the same formula. Of those, 53 had a liner or residue, and 81 were drawn at random. It gave no result on 2 more. It hadn't finished 2 more. Our DFT code's whole resistance differed from SIESTA's by a median 1.9%, and by at most 17%.", "adhesion": "Works of adhesion missed our lab check, on 12 similar pairs, nearly all with Cu. Clean cells at 0 K differed from the measurements, most of which were made hot, by 99% of their size on average (10 too high).", "our_tests_of_these_stacks": "In 12 stacks without a quenched film, longer leads with refined k-points moved the resistance by under 4%, but by 9% through graphene, and in eight denser k-points moved the work by under 1%. The other samples show how much the arrangement matters. No wider repeat or slower quench was tried.", "limits": "Each sample is one small periodic patch, whose atoms are at rest. Semilocal functionals can make an oxide or a nitride conduct too well."}, "layers_in_r²SCAN": {"lower Ru": {"crystal": "hcp", "surface_cells": 12, "principal_strains_in_the_plane_percent": [0.0, 0.0], "strain_along_the_normal_percent": 0.0}, "TiN": {"atoms": {"Ti": 35, "N": 35}, "atoms_per_nm2": 92.1, "range_of_their_heights_A": 9.91}, "upper Ru": {"crystal": "hcp", "surface_cells": 12, "principal_strains_in_the_plane_percent": [0.0, 0.0], "strain_along_the_normal_percent": 0.0, "least_angle_between_its_closest_rows_and_those_of_the_crystal_below_deg": 0}}, "resistance": {"by_method": {"r²SCAN": {"specific_resistance_fOhm_m2": 4.37, "conductance_per_fOhm_m2": 0.2017, "perfect_crystal's_ballistic_conductance_per_fOhm_m2": 1.69, "percent_of_channels_reflected": 88.1, "change_in_the_resistance_on_every_other_k_point_percent": -0.8}, "PBEsol": {"specific_resistance_fOhm_m2": 3.98, "conductance_per_fOhm_m2": 0.2188, "perfect_crystal's_ballistic_conductance_per_fOhm_m2": 1.68, "percent_of_channels_reflected": 87.0, "change_in_the_resistance_on_every_other_k_point_percent": -0.5}, "LAK": {"specific_resistance_fOhm_m2": 4.6, "conductance_per_fOhm_m2": 0.1925, "perfect_crystal's_ballistic_conductance_per_fOhm_m2": 1.7, "percent_of_channels_reflected": 88.7, "change_in_the_resistance_on_every_other_k_point_percent": -0.7}}, "range_across_methods_as_percent_of_their_mean": 14.6, "what_it_adds_to_a_via_of_10_by_10_nm_in_r²SCAN_ohm": 43.7}, "adhesion": {"the weakest cut": {"rigid_work_of_separation_J_m2": {"r²SCAN": 4.15, "PBEsol": 4.39, "RPBE": 3.4}, "relaxed_work_of_separation_J_m2": {"r²SCAN": 2.0, "PBEsol": 2.27, "RPBE": 1.24}, "where": "The cut parts the whole film cleanly from the upper lead.", "work_functions_of_the_relaxed_faces_in_r²SCAN_eV": {"lower half": 3.95, "upper half": 4.96}}, "lower Ru | TiN": {"rigid_work_of_parting_the_whole_film_from_that_lead_J_m2": {"r²SCAN": 4.62, "PBEsol": 4.89, "RPBE": 3.92}}, "TiN | upper Ru": {"rigid_work_of_parting_the_whole_film_from_that_lead_J_m2": {"r²SCAN": 4.15, "PBEsol": 4.39, "RPBE": 3.4}}}, "other_samples": [{"r²SCAN_energy_over_the_given_form_J_m2": 0.432, "r²SCAN_specific_resistance_fOhm_m2": 4.45, "r²SCAN_rigid_work_of_separation_J_m2": 3.84, "r²SCAN_relaxed_work_of_separation_J_m2": 2.73, "notes": ["The film is disordered, apart from any layering.", "The cut parts the whole film cleanly from the lower lead.", "As the halves relaxed, 7 of the film's 70 atoms moved by over 0.5 Å, and the furthest went 1.0 Å."]}, {"r²SCAN_energy_over_the_given_form_J_m2": 0.507, "r²SCAN_specific_resistance_fOhm_m2": 3.56, "r²SCAN_rigid_work_of_separation_J_m2": 3.4, "r²SCAN_relaxed_work_of_separation_J_m2": 2.46, "notes": ["The film is disordered, apart from any layering.", "The cut parts the whole film cleanly from the lower lead.", "As the halves relaxed, 1 of the film's 70 atoms moved by over 0.5 Å, and the furthest went 0.6 Å."]}], "with_copper_for_comparison": {"Cu(111) | about 10 Å of melt-quenched TiN | Cu(111)": {"specific_resistance_fOhm_m2": {"r²SCAN": 4.5, "PBEsol": 4.15, "LAK": 4.62}, "rigid_work_of_separation_J_m2": {"r²SCAN": 2.14, "PBEsol": 2.34, "RPBE": 1.53}, "notes": ["The cut parts the whole film cleanly from the lower lead."]}}, "bonds_and_charges_in_r²SCAN": {"TiN": {"its_atoms": {"N": {"atoms": 35, "mean_bader_charge_e": -1.64}, "Ti": {"atoms": 35, "mean_bader_charge_e": 1.77}}, "their_neighbours": {"N-N": {"shortest_A": 2.52}, "N-Ti": {"shortest_A": 1.87, "within_2.59_A": {"for_each_atom": 4.6, "mean_A": 2.09}}, "N-Ru": {"shortest_A": 2.04, "within_2.59_A": {"for_each_atom": 0.3, "mean_A": 2.12}}, "Ti-N": {"shortest_A": 1.87, "within_2.59_A": {"for_each_atom": 4.6, "mean_A": 2.09}}, "Ti-Ti": {"shortest_A": 2.56, "within_3.48_A": {"for_each_atom": 7.5, "mean_A": 3.04}}, "Ti-Ru": {"shortest_A": 2.32, "within_3.48_A": {"for_each_atom": 1.5, "mean_A": 2.88}}}, "the_leads'_atoms_that_it_touches_beyond_that_range": {"Ru": {"atoms": 24, "mean_bader_charge_e": -0.21}}}, "the leads' deeper relaxed planes": {"lower Ru": {"Ru": {"atoms": 24, "mean_bader_charge_e": 0.01}}, "upper Ru": {"Ru": {"atoms": 24, "mean_bader_charge_e": 0.01}}}, "net_bader_charge_e_per_nm2": {"lower Ru": -4.5, "TiN": 6.2, "upper Ru": -1.8}}, "notes": ["The film is disordered, apart from any layering: in its most ordered slice of 16 heavy atoms, the strongest Bragg peak off the normal has 0.79 of a lattice's amplitude, against 0.70 for random places.", "Of its 35 N atoms, the lower lead bonds to 2 and the upper to 4.", "As the halves relaxed, 38 of the film's 70 atoms moved by over 0.5 Å, and the furthest went 3.2 Å.", "r²SCAN found moments of up to 1.5 μB in the rigid lower half, counting the slab's far faces.", "PBEsol found moments of up to 0.8 μB in the rigid lower half, counting the slab's far faces.", "RPBE found moments of up to 1.1 μB in the rigid lower half, counting the slab's far faces."], "structure": {"about": "The relaxed slab. Its first 24 atoms and its next 24 are perfect crystal, which the lower and the upper lead continue.", "cell_A": [[9.3681, 0.0, 0.0], [-4.684, 8.113, 0.0], [0.0, 0.0, 43.0]], "atoms_A": [["Ru", 0.0, 0.0, 8.631], ["Ru", 0.0, 2.704, 8.631], ["Ru", 0.0, 5.409, 8.631], ["Ru", 4.684, 0.0, 8.631], ["Ru", 4.684, 2.704, 8.631], ["Ru", 4.684, 5.409, 8.631], ["Ru", -2.342, 6.761, 8.631], ["Ru", 2.342, 1.352, 8.631], ["Ru", 2.342, 4.057, 8.631], ["Ru", 2.342, 6.761, 8.631], ["Ru", 7.026, 1.352, 8.631], ["Ru", -2.342, 4.057, 8.631], ["Ru", -3.903, 6.761, 6.5], ["Ru", 0.781, 1.352, 6.5], ["Ru", 0.781, 4.057, 6.5], ["Ru", 0.781, 6.761, 6.5], ["Ru", 5.465, 1.352, 6.5], ["Ru", 5.465, 4.057, 6.5], ["Ru", -1.561, 5.409, 6.5], ["Ru", 3.123, 0.0, 6.5], ["Ru", 3.123, 2.704, 6.5], ["Ru", 3.123, 5.409, 6.5], ["Ru", 7.807, 0.0, 6.5], ["Ru", -1.561, 2.704, 6.5], ["Ru", 2.021, 7.153, 34.033], ["Ru", 2.021, 4.449, 34.033], ["Ru", 2.021, 1.744, 34.033], ["Ru", -2.663, 7.153, 34.033], ["Ru", 6.706, 4.449, 34.033], ["Ru", 6.706, 1.744, 34.033], ["Ru", 4.363, 0.392, 34.033], ["Ru", -0.321, 5.801, 34.033], ["Ru", -0.321, 3.097, 34.033], ["Ru", 9.048, 0.392, 34.033], ["Ru", 4.363, 5.801, 34.033], ["Ru", 4.363, 3.097, 34.033], ["Ru", 2.802, 5.801, 36.164], ["Ru", 2.802, 3.097, 36.164], ["Ru", 2.802, 0.392, 36.164], ["Ru", -1.882, 5.801, 36.164], ["Ru", 7.486, 3.097, 36.164], ["Ru", 7.486, 0.392, 36.164], ["Ru", 0.46, 7.153, 36.164], ["Ru", 0.46, 4.449, 36.164], ["Ru", 0.46, 1.744, 36.164], ["Ru", 5.144, 7.153, 36.164], ["Ru", 5.144, 4.449, 36.164], ["Ru", 5.144, 1.744, 36.164], ["Ru", -3.865, 6.856, 15.158], ["Ru", 0.864, 1.323, 15.038], ["Ru", 0.839, 4.174, 15.097], ["Ru", 0.811, 6.765, 15.046], ["Ru", 5.489, 1.422, 14.962], ["Ru", 5.431, 3.974, 14.94], ["Ru", -1.576, 5.39, 14.935], ["Ru", 3.121, 0.01, 15.058], ["Ru", 3.203, 2.636, 15.865], ["Ru", 3.041, 5.393, 15.059], ["Ru", 7.769, 0.048, 14.843], ["Ru", 7.719, 2.702, 14.905], ["Ru", 0.022, 0.002, 12.903], ["Ru", 0.033, 2.705, 12.878], ["Ru", 0.002, 5.426, 12.89], ["Ru", 4.673, -0.001, 12.922], ["Ru", 4.634, 2.7, 12.84], ["Ru", 4.667, 5.426, 12.942], ["Ru", -2.361, 6.779, 12.926], ["Ru", 2.364, 1.382, 12.898], ["Ru", 2.354, 4.031, 12.93], ["Ru", 2.327, 6.749, 12.868], ["Ru", 7.006, 1.358, 12.795], ["Ru", -2.354, 4.066, 12.828], ["Ru", -3.906, 6.756, 10.768], ["Ru", 0.785, 1.349, 10.767], ["Ru", 0.788, 4.065, 10.775], ["Ru", 0.771, 6.766, 10.763], ["Ru", 5.445, 1.352, 10.745], ["Ru", 5.447, 4.066, 10.76], ["Ru", -1.563, 5.428, 10.753], ["Ru", 3.116, -0.002, 10.767], ["Ru", 3.11, 2.708, 10.761], ["Ru", 3.124, 5.4, 10.769], ["Ru", 7.81, -0.007, 10.739], ["Ru", -1.546, 2.712, 10.748], ["Ru", 2.736, 5.761, 27.697], ["Ru", 2.776, 3.086, 27.705], ["Ru", 2.818, 0.445, 27.471], ["Ru", -1.866, 5.874, 27.747], ["Ru", 7.484, 3.132, 27.572], ["Ru", 7.551, 0.275, 27.652], ["Ru", 0.473, 7.177, 27.726], ["Ru", 0.502, 4.497, 27.491], ["Ru", 0.469, 1.756, 27.637], ["Ru", 5.206, 7.183, 27.66], ["Ru", 5.183, 4.373, 27.513], ["Ru", 5.049, 1.719, 27.751], ["Ru", 2.021, 7.152, 29.784], ["Ru", 2.003, 4.445, 29.794], ["Ru", 2.018, 1.719, 29.768], ["Ru", -2.667, 7.166, 29.892], ["Ru", 6.689, 4.441, 29.742], ["Ru", 6.723, 1.751, 29.761], ["Ru", 4.332, 0.386, 29.812], ["Ru", -0.303, 5.794, 29.768], ["Ru", -0.309, 3.092, 29.717], ["Ru", 9.061, 0.403, 29.779], ["Ru", 4.376, 5.801, 29.737], ["Ru", 4.361, 3.136, 29.767], ["Ru", 2.807, 5.799, 31.893], ["Ru", 2.8, 3.095, 31.89], ["Ru", 2.8, 0.404, 31.917], ["Ru", -1.881, 5.785, 31.912], ["Ru", 7.49, 3.104, 31.885], ["Ru", 7.489, 0.394, 31.897], ["Ru", 0.462, 7.153, 31.92], ["Ru", 0.453, 4.442, 31.895], ["Ru", 0.446, 1.757, 31.92], ["Ru", 5.129, 7.154, 31.915], ["Ru", 5.144, 4.451, 31.914], ["Ru", 5.143, 1.748, 31.9], ["N", 7.343, 2.513, 20.386], ["Ti", 1.844, 5.02, 18.101], ["Ti", -1.104, 2.467, 22.105], ["Ti", -1.653, 5.258, 25.403], ["Ti", 6.683, 2.908, 17.284], ["Ti", 4.821, 0.368, 17.133], ["N", 5.102, 3.751, 21.997], ["N", 3.963, 4.591, 24.524], ["Ti", 0.235, 2.69, 25.314], ["Ti", 3.399, 7.817, 17.115], ["Ti", 5.366, 6.25, 19.432], ["N", 1.701, 7.332, 18.082], ["N", -0.305, 5.004, 18.994], ["N", 0.698, 2.121, 21.472], ["N", 7.896, 2.176, 24.105], ["Ti", -1.577, 6.04, 22.507], ["N", 2.662, 7.842, 25.643], ["N", -2.653, 7.069, 26.292], ["Ti", 4.108, 6.388, 25.622], ["N", 5.173, 6.935, 17.378], ["N", -0.701, 4.471, 21.807], ["Ti", 5.322, 2.222, 20.878], ["N", 2.691, 0.189, 22.453], ["Ti", 3.467, 2.737, 18.397], ["Ti", 3.746, 2.701, 25.453], ["Ti", 7.924, 0.179, 23.771], ["N", 1.885, 5.624, 20.099], ["N", 1.113, 0.143, 19.638], ["N", 5.339, 1.896, 18.516], ["N", 2.246, 4.262, 22.186], ["Ti", 0.819, 4.09, 20.65], ["N", 1.991, 2.317, 24.383], ["Ti", 6.087, 3.244, 23.761], ["Ti", -1.417, 5.648, 17.483], ["Ti", 4.742, 5.016, 17.052], ["Ti", 4.875, 5.481, 22.982], ["N", 3.802, 4.665, 18.728], ["N", 0.355, 4.645, 25.273], ["N", 5.352, 0.1, 20.937], ["N", 3.375, 2.264, 20.461], ["Ti", 0.38, 6.794, 19.439], ["Ti", 6.757, 0.858, 19.263], ["N", 8.156, 1.56, 17.987], ["Ti", 2.134, 0.041, 24.532], ["Ti", 0.036, 1.735, 19.587], ["N", -2.742, 5.181, 23.727], ["N", 6.428, 3.671, 25.883], ["N", -1.174, 7.616, 18.414], ["Ti", 4.769, 0.159, 23.04], ["Ti", 1.824, 0.209, 17.604], ["N", 4.277, 6.233, 21.186], ["Ti", 0.273, 2.617, 17.042], ["N", 8.066, 0.43, 21.783], ["Ti", -4.011, 7.926, 21.666], ["Ti", 0.932, 6.643, 25.304], ["N", -2.513, 6.23, 20.829], ["N", 6.428, 4.728, 18.335], ["N", -0.973, 3.993, 16.383], ["N", 5.041, 1.601, 24.302], ["N", -0.823, 6.965, 24.293], ["N", 1.333, 3.024, 18.721], ["Ti", -1.877, 4.494, 20.062], ["Ti", 3.115, 0.254, 20.385], ["Ti", 6.523, 1.593, 25.737], ["N", 1.762, 6.893, 23.372], ["Ti", 2.317, 6.916, 21.532], ["Ti", 2.353, 2.235, 22.326], ["Ti", 3.578, 4.411, 20.763], ["Ti", 2.064, 4.47, 24.052], ["N", 4.942, 7.408, 23.92]]}, "run_times": ["r²SCAN relaxation of a bulk crystal, in our DFT code (2 atoms): 8 s on 8 vCPUs (AMD EPYC).", "r²SCAN relaxation of the bulk crystals on their common plane lattice, in our DFT code (2 atoms): 11 s on 8 vCPUs (AMD EPYC).", "melting and quenching of the film with the learned potentials PET-MAD-XS and PET-MAD (190 atoms): 1,621 s on 16 vCPUs (AMD EPYC).", "r²SCAN relaxation of the stack, in our DFT code, 3 runs (190 atoms): 49 to 115 s each on one H200.", "r²SCAN single point, in our DFT code, 22 runs (60 to 190 atoms): 40 to 266 s each on one H200.", "search for the weakest rigid cut with the learned potentials PET-MAD-XS and PET-MAD, 3 runs (190 atoms): 117 to 199 s each on 16 vCPUs (AMD EPYC, Intel Xeon).", "r²SCAN relaxation of one of the parted halves, in our DFT code, 7 runs (60 to 130 atoms): 12 to 130 s each on one H200.", "PBEsol relaxation of a bulk crystal, in our DFT code (2 atoms): 10 s on 8 vCPUs (AMD EPYC).", "PBEsol single point, in our DFT code, 7 runs (60 to 190 atoms): 17 to 60 s each on one H200.", "RPBE relaxation of a bulk crystal, in our DFT code (2 atoms): 10 s on 8 vCPUs (AMD EPYC).", "RPBE single point, in our DFT code, 7 runs (60 to 190 atoms): 17 to 72 s each on one H200.", "r²SCAN transmission in our DFT code, 3 runs (322 atoms): 181 to 205 s each on one H200.", "PBEsol transmission in our DFT code (322 atoms): 192 s on one H200.", "LAK transmission in our DFT code (322 atoms): 220 s on one H200.", "r²SCAN single point, in our DFT code, in which at least one calculation stopped for want of memory, 2 runs: 562 to 3,307 s each on 16 vCPUs (AMD EPYC).", "r²SCAN single point, in our DFT code (60 atoms): 1,553 s on 16 vCPUs (AMD EPYC).", "r²SCAN single point, in our DFT code (60 atoms): 121 s on one H100."]}